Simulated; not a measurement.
{"material": "amorphous Al₀.₆Hf₀.₄O₁.₇ on Si", "family": "amorphous insulators on silicon, germanium and other cubic channels", "design": {"channel": "Si", "host": "Al", "guest": "Hf", "share": 0.4, "nitrogen": 0}, "what": "one cell of amorphous Al₀.₆Hf₀.₄O₁.₇", "formula": "Al24Hf16O68", "method": "Quenched from the melt with the learned potential PET-MAD, which also gave the vibrations, and relaxed with its cell in r²SCAN (our DFT code). The gap with vibrations is from one snapshot, so its difference from the gap at rest is noisy. A gap is at Γ. It passes over one filled level for every 20 anions, and up to as many empty ones that are spread over fewer than ten atoms. The optical permittivity is from r²SCAN in VASP.", "check_against_measurements": {"summary": "This method failed its check, against internal photoemission from one group on 12 channels and photoemission from seven groups on silicon. Between channels, a change in the insulator's conduction edge over the channel's valence edge was 0.68 eV off (root mean square), where 0.5 was allowed and predicting no change gives 0.70. A change of insulator was 0.69 eV off for electrons, against 0.64, and 0.87 for holes, against 0.92. Without silica, both were about twice as far off as predicting no change. Against internal photoemission, the conduction edges of insulators other than silica lay 0.5 eV too low on silicon, on average, and 0.5 eV too high on germanium. Barriers for holes were 0.7 eV too high on average, and Al₂O₃'s and HfO₂'s on silicon 0.9 to 2.3 eV too high. Nine of the alloy channels weren't compared, SiGe among them. The channel's gap, which the barrier for electrons subtracts, is unchecked, as are the density, the permittivity and the bonds.", "properties": {}}, "caveats": ["By our own rule, a cell is partly crystallised if its cations' strongest Bragg peak is over half a perfect crystal's. Glassy ones have 0.15 to 0.4 of it, and some lie between.", "The hybrid's gaps of these glasses can miss those of real films by about 2 eV either way. Silica's is 9.9 eV against a measured 8.9 (Afanas'ev and Stesmans, 2000)."], "quench_ps": 14.7, "partly_crystallised": false, "density_g_cm3": 5.698, "optical_permittivity_zz": 3.245, "gap_ev": {"r2scan": 4.685, "hse06": 5.768, "dielectric_dependent_pbe0": 7.088, "dielectric_dependent_pbe0_with_vibrations": 6.924}, "cations": {"Al": {"anions_around": 4.375, "median_bond_angstrom": 1.788}, "Hf": {"anions_around": 6.438, "median_bond_angstrom": 2.119}}, "largest_force_left_ev_angstrom": 0.022, "structure_from_learned_potential": {"lattice_angstrom": [[11.022, 0.0, 0.0], [0.0, 11.022, 0.0], [0.0, 0.0, 11.022]], "sites_fractional": [["Hf", 0.5353, 0.8855, 0.5279], ["O", 0.7595, 0.5941, 0.4411], ["O", 0.01, 0.3561, 0.756], ["Hf", 0.9408, 0.6271, 0.4694], ["Al", 0.2033, 0.206, 0.6892], ["Hf", 0.3971, 0.5771, 0.9457], ["O", 0.8166, 0.5186, 0.8099], ["Al", 0.0658, 0.4712, 0.2785], ["Al", 0.3741, 0.6693, 0.5614], ["O", 0.5688, 0.8494, 0.3625], ["Al", 0.7793, 0.3956, 0.55], ["O", 0.3501, 0.6395, 0.3986], ["O", 0.151, 0.8486, 0.6854], ["Al", 0.5503, 0.923, 0.2285], ["Al", 0.779, 0.0852, 0.5987], ["Al", 0.7229, 0.0881, 0.0906], ["Hf", 0.2847, 0.6523, 0.2278], ["O", 0.9451, 0.6082, 0.9952], ["Al", 0.2634, 0.048, 0.8561], ["O", 0.0164, 0.0351, 0.3232], ["O", 0.2246, 0.6213, 0.6011], ["O", 0.5859, 0.1229, 0.0044], ["O", 0.2827, 0.0601, 0.696], ["Hf", 0.0352, 0.4737, 0.8972], ["O", 0.9432, 0.7307, 0.6182], ["O", 0.6702, 0.9575, 0.6216], ["Al", 0.0289, 0.0832, 0.4872], ["O", 0.0196, 0.2366, 0.4279], ["O", 0.9088, 0.3536, 0.9734], ["O", 0.5389, 0.3319, 0.1397], ["O", 0.4236, 0.403, 0.3928], ["O", 0.1971, 0.3384, 0.5964], ["O", 0.9299, 0.8816, 0.807], ["O", 0.1121, 0.0605, 0.109], ["Hf", 0.0938, 0.1866, 0.2449], ["O", 0.9177, 0.5519, 0.2784], ["O", 0.5512, 0.5683, 0.815], ["O", 0.7764, 0.0924, 0.7652], ["O", 0.0592, 0.6263, 0.7979], ["Al", 0.1885, 0.6976, 0.7348], ["O", 0.3613, 0.0128, 0.9769], ["O", 0.0649, 0.1574, 0.6326], ["O", 0.3159, 0.674, 0.8285], ["Hf", 0.6613, 0.2066, 0.3206], ["Al", 0.0856, 0.8899, 0.346], ["O", 0.7634, 0.7713, 0.9358], ["O", 0.993, 0.1376, 0.8858], ["Hf", 0.2388, 0.9104, 0.0915], ["O", 0.8312, 0.259, 0.6251], ["Al", 0.7532, 0.5788, 0.2769], ["O", 0.5659, 0.6113, 0.0396], ["O", 0.1431, 0.9563, 0.4849], ["Al", 0.6698, 0.4581, 0.8065], ["O", 0.7271, 0.7445, 0.7177], ["O", 0.1648, 0.9376, 0.9118], ["Hf", 0.8797, 0.6862, 0.8173], ["O", 0.3928, 0.0011, 0.4847], ["O", 0.7718, 0.7101, 0.1772], ["O", 0.9159, 0.9942, 0.5687], ["O", 0.3964, 0.9726, 0.2136], ["O", 0.0443, 0.8394, 0.0859], ["O", 0.928, 0.4499, 0.5417], ["Al", 0.5635, 0.4945, 0.1525], ["O", 0.3243, 0.7382, 0.0702], ["O", 0.6588, 0.0388, 0.2256], ["O", 0.1216, 0.5925, 0.18], ["O", 0.239, 0.2117, 0.848], ["O", 0.6654, 0.4799, 0.6369], ["Al", 0.5134, 0.9787, 0.9772], ["Al", 0.6171, 0.639, 0.6857], ["Al", 0.8538, 0.3586, 0.1231], ["Hf", 0.5566, 0.5095, 0.4577], ["O", 0.5739, 0.8661, 0.0808], ["O", 0.5561, 0.9208, 0.8414], ["Al", 0.2802, 0.3203, 0.9571], ["Hf", 0.261, 0.4683, 0.4858], ["O", 0.9828, 0.769, 0.3467], ["Al", 0.2641, 0.936, 0.5919], ["O", 0.8087, 0.9999, 0.9964], ["Al", 0.9949, 0.8791, 0.6551], ["O", 0.2573, 0.2654, 0.1016], ["O", 0.5463, 0.6915, 0.5541], ["O", 0.4197, 0.5124, 0.5855], ["Al", 0.5566, 0.2814, 0.9841], ["Hf", 0.8715, 0.2454, 0.8209], ["O", 0.7356, 0.4617, 0.1593], ["Al", 0.6685, 0.7351, 0.0553], ["O", 0.6789, 0.365, 0.4262], ["O", 0.6761, 0.3203, 0.8819], ["O", 0.3759, 0.8211, 0.6101], ["O", 0.432, 0.3691, 0.9284], ["O", 0.4827, 0.1825, 0.319], ["O", 0.7186, 0.1212, 0.456], ["O", 0.0999, 0.5438, 0.4225], ["Hf", 0.9612, 0.6965, 0.1544], ["O", 0.2101, 0.396, 0.3078], ["O", 0.5863, 0.5731, 0.2891], ["O", 0.2126, 0.4637, 0.9372], ["Al", 0.015, 0.313, 0.5818], ["Hf", 0.9926, 0.9821, 0.9677], ["Al", 0.3748, 0.0658, 0.3429], ["O", 0.7809, 0.2195, 0.1622], ["O", 0.9983, 0.3442, 0.1979], ["O", 0.2554, 0.1649, 0.3202], ["Hf", 0.7259, 0.9174, 0.8041], ["O", 0.2094, 0.8307, 0.2619], ["O", 0.3861, 0.5093, 0.1486], ["Hf", 0.3643, 0.3169, 0.2398]]}, "structure_after_r2scan": {"lattice_angstrom": [[10.95, 0.137, -0.063], [0.137, 10.994, -0.079], [-0.063, -0.079, 11.118]], "sites_fractional": [["Hf", 0.5351, 0.8844, 0.5279], ["O", 0.7577, 0.5963, 0.4368], ["O", 0.0131, 0.3543, 0.7555], ["Hf", 0.938, 0.6267, 0.4679], ["Al", 0.2049, 0.2058, 0.6911], ["Hf", 0.3951, 0.5805, 0.9451], ["O", 0.8196, 0.5163, 0.8115], ["Al", 0.067, 0.4715, 0.2779], ["Al", 0.3711, 0.6688, 0.5595], ["O", 0.5732, 0.8543, 0.3637], ["Al", 0.7801, 0.393, 0.5507], ["O", 0.3469, 0.6389, 0.3982], ["O", 0.1466, 0.8477, 0.6835], ["Al", 0.5547, 0.9231, 0.2283], ["Al", 0.7768, 0.0859, 0.5999], ["Al", 0.7238, 0.0892, 0.0896], ["Hf", 0.2859, 0.6525, 0.2269], ["O", 0.9458, 0.6096, 0.9962], ["Al", 0.2593, 0.0492, 0.861], ["O", 0.0111, 0.0335, 0.3264], ["O", 0.2229, 0.6205, 0.5994], ["O", 0.5855, 0.1251, 0.0047], ["O", 0.2804, 0.0561, 0.7021], ["Hf", 0.0342, 0.4743, 0.8962], ["O", 0.9377, 0.7293, 0.6175], ["O", 0.6689, 0.96, 0.6217], ["Al", 0.0273, 0.0816, 0.4901], ["O", 0.0195, 0.2354, 0.4307], ["O", 0.9137, 0.3515, 0.9738], ["O", 0.5426, 0.3308, 0.1409], ["O", 0.4266, 0.4034, 0.3892], ["O", 0.2006, 0.3357, 0.5953], ["O", 0.9264, 0.8794, 0.8073], ["O", 0.1078, 0.061, 0.1127], ["Hf", 0.0872, 0.1838, 0.253], ["O", 0.9176, 0.554, 0.2769], ["O", 0.5514, 0.5697, 0.8139], ["O", 0.7755, 0.0953, 0.7645], ["O", 0.0574, 0.6252, 0.7973], ["Al", 0.1843, 0.696, 0.7332], ["O", 0.3583, 0.0162, 0.9829], ["O", 0.0665, 0.1582, 0.6325], ["O", 0.3124, 0.6755, 0.8272], ["Hf", 0.6639, 0.2046, 0.3204], ["Al", 0.0853, 0.8886, 0.3474], ["O", 0.7605, 0.7735, 0.9358], ["O", 0.9989, 0.1323, 0.8822], ["Hf", 0.2406, 0.9116, 0.094], ["O", 0.8313, 0.2579, 0.6257], ["Al", 0.7518, 0.5812, 0.2741], ["O", 0.565, 0.6117, 0.0392], ["O", 0.1462, 0.9573, 0.4832], ["Al", 0.6718, 0.4581, 0.8065], ["O", 0.721, 0.7448, 0.7188], ["O", 0.1662, 0.9346, 0.9147], ["Hf", 0.8756, 0.6864, 0.8174], ["O", 0.3935, 0.0039, 0.4892], ["O", 0.7692, 0.7123, 0.1764], ["O", 0.9164, 0.9945, 0.571], ["O", 0.3976, 0.9701, 0.2173], ["O", 0.0416, 0.8392, 0.0871], ["O", 0.9267, 0.4501, 0.5439], ["Al", 0.562, 0.4947, 0.1507], ["O", 0.3234, 0.7371, 0.0698], ["O", 0.6635, 0.0373, 0.2223], ["O", 0.1223, 0.592, 0.1833], ["O", 0.2416, 0.2148, 0.848], ["O", 0.6674, 0.4799, 0.637], ["Al", 0.5116, 0.9824, 0.9787], ["Al", 0.6133, 0.6378, 0.6849], ["Al", 0.8545, 0.3571, 0.1211], ["Hf", 0.5581, 0.5116, 0.4532], ["O", 0.5721, 0.8676, 0.0794], ["O", 0.5522, 0.9282, 0.8411], ["Al", 0.2857, 0.3241, 0.9553], ["Hf", 0.2627, 0.4644, 0.4846], ["O", 0.9842, 0.7684, 0.3483], ["Al", 0.261, 0.9352, 0.5956], ["O", 0.8075, 0.0023, 0.9908], ["Al", 0.9888, 0.8761, 0.6567], ["O", 0.2705, 0.2642, 0.0951], ["O", 0.5458, 0.6905, 0.5513], ["O", 0.422, 0.5124, 0.5825], ["Al", 0.5602, 0.284, 0.9843], ["Hf", 0.8766, 0.2438, 0.8197], ["O", 0.7361, 0.4632, 0.1565], ["Al", 0.667, 0.7348, 0.0525], ["O", 0.6824, 0.3649, 0.424], ["O", 0.6795, 0.3216, 0.8836], ["O", 0.3747, 0.8204, 0.6082], ["O", 0.4359, 0.3739, 0.9274], ["O", 0.485, 0.1782, 0.321], ["O", 0.721, 0.1212, 0.4558], ["O", 0.0976, 0.5381, 0.4242], ["Hf", 0.9602, 0.698, 0.1552], ["O", 0.2111, 0.3925, 0.3066], ["O", 0.5841, 0.5746, 0.2865], ["O", 0.2128, 0.4669, 0.9378], ["Al", 0.0179, 0.3145, 0.5834], ["Hf", 0.9925, 0.9798, 0.9686], ["Al", 0.3761, 0.0641, 0.3468], ["O", 0.785, 0.2184, 0.1618], ["O", 0.9977, 0.3438, 0.2003], ["O", 0.255, 0.1625, 0.3163], ["Hf", 0.7223, 0.9221, 0.8041], ["O", 0.2095, 0.8319, 0.2611], ["O", 0.3865, 0.5095, 0.1472], ["Hf", 0.3664, 0.3124, 0.2378]]}, "run_times": ["r²SCAN and HSE06 on the channel's crystal in our DFT code (8 atoms): 26 s on 16 vCPUs (Intel Xeon).", "melt, quench and vibrations of the glass with PET-MAD, 6 runs (108 atoms): 1,012 to 2,528 s each on 4 vCPUs (AMD EPYC, Intel Xeon).", "r²SCAN relaxation of the glass in our DFT code, 6 runs (108 atoms): 90 to 277 s each on 16 vCPUs (AMD EPYC, Intel Xeon).", "levels of the glass in our DFT code, once with HSE06 and twice with dielectric-dependent PBE0, 6 runs (108 atoms): 257 to 540 s each on 16 vCPUs (AMD EPYC, Intel Xeon).", "melt and quench of the insulator on the channel with PET-MAD, 10 runs (231 atoms): 638 to 1,992 s each on 16 vCPUs (AMD EPYC, Intel Xeon).", "r²SCAN relaxation of the stack in our DFT code, 10 runs (231 atoms): 104 to 374 s each on 16 vCPUs (AMD EPYC, Intel Xeon)."]}